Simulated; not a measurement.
{"formula": "Ca3Mg2Pd3", "space_group": "P6_3/mcm", "property": "Bader charges", "method": {"name": "r²SCAN, with Bader's analysis of the density", "program": "our DFT code", "known_error": "In our tests on over 100 crystals, our DFT code's and VASP's mean charges of an element differed by 0.01 e in the median, and by about 0.3 e at most, in perchlorates, where our DFT code's match a calculation with all the electrons."}, "notes": ["A Bader charge is not an oxidation state: in a salt it's usually smaller, and in an alloy it also counts how the atoms share the space.", "Our own script averages the atoms' charges, and gives any maximum of the density on a bond between two like atoms of a non-metal or metalloid to those atoms.", "Electrons between the atoms, as in an electride, count as an atom's unless the density has a maximum there."], "values": {"mean_charges_e": {"Ca": 1.27, "Mg": 1.42, "Pd": -2.22}, "mean_basin_volumes_Å3": {"Ca": 15.6, "Mg": 7.7, "Pd": 38.9}}, "structure": {"cell": {"a": 8.408, "c": 5.849}, "sites": [["Ca", "6g", 0.2675, 0, 0.25], ["Mg", "4d", "1/3", "2/3", 0], ["Pd", "6g", 0.5967, 0, 0.25]], "relaxed_in": "r²SCAN", "starting_structure": "a calculated one from the Alexandria database"}, "ground_state": {"method": "r²SCAN", "program": "our DFT code", "energy_above_hull_meV_per_atom": 54, "magnetic_order": "none"}, "run_times": {"this_property": ["Our DFT code, r²SCAN single point with Bader charges (16 atoms, 324 k-points): 51 s on 4 vCPUs (Intel Xeon)."]}}